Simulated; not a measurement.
{"property": "how strain changes a hop's barrier", "host": "polar orthorhombic HfO2", "formula": "HfO2", "defect": "Ti on a site of Hf paired with a vacancy of Hf", "symbol": "Ti_Hf–v_Hf", "method": "Plane-wave PAW DFT, in a supercell of 144 sites with one k-point away from Γ, Gaussian smearing of 0.01 eV and no symmetry, at 0 K and without vibrations, dispersion or spin–orbit coupling. The starts are the lowest form and the highest saddle of the lowest path for long-range travel that a search with elastic bands had found in r²SCAN, without strain and with an older build. That path keeps the vacancy within 5.1 Å of the guest. r²SCAN relaxed the atoms to 0.005 eV/Å without strain, and to 0.01 at each strain of the series. The saddle, to twice those forces, came from a minimum-mode search that tested its curvature and order once but not its ends, and was mostly followed by relaxations across that mode and our own Newton steps along it. HSE06 and PBEsol each moved the atoms again, without strain. Each method has its own lattice and elastic constants, and its cutoff's middle is 570 eV in r²SCAN, 510 eV in HSE06 and 510 eV in PBEsol. Each relaxed cell was searched for lower electronic states. A strained one starts from the unstrained structure and magnetic order, so another form may come lower under strain. Dipoles come from the stress less the perfect supercell's, averaged over the defect's own symmetry. Charged formation energies have Kumagai and Oba's correction, with r²SCAN's static permittivity and its slope in the strain. Their dipoles take the band edge's own slope, in place of the program's estimated offset. A barrier is a plain difference of energies.", "known_error": "This kind missed its check against measurements. The main methods missed five measured migration volumes, all small, by 93% of their mean size on average. Only one was in a host with a gap, germanium, where r²SCAN has the right sign but over twice the size. No saddle's anisotropy was checked. A migration volume can depend on the supercell's size, mostly in oxides and Ge. In r²SCAN a larger supercell changed 13 of 77 migration volumes by over 10% and 0.5 Å³, with a median of 19% among those. Ten of them were among the 32 in oxides, and two among the five in Ge.", "definitions": "Strain and stress are positive in tension. The conventional cell's a lies along x and its b in the plane of x and y, and tensors are listed as xx, yy, zz, yz, xz and xy. The elastic dipole is minus the formation energy's slope in the strain, with the atoms' chemical potentials fixed. The relaxation volume is that energy's slope in the pressure, where 1 Å³ is 6.24 meV/GPa. It's the crystal's change of volume at a fixed number of sites. An atom's listed neighbours are only its nearest, and may leave out bonds that are over about a tenth longer. So these volumes and the series leave out the new site that a vacancy's atom may take elsewhere, which its formation volume and enthalpy would include. A charged defect's values depend on where its electrons go, and have the Fermi level tied to the valence band's top unless they name the conduction band. Where a strain splits either edge, dipoles and slopes take its mean. The barrier is the saddle's energy over the lowest form's, which needn't lie beside it, and leaves out the defect's formation. The migration dipole is the saddle's less the mean over the lowest form's orientations, and a positive migration volume means that pressure raises the barrier. Under biaxial strain the crystal is a film on the named plane with a free face, and under uniaxial stress a bar along the named direction with free sides, both by linear elasticity.", "notes": ["Another saddle on the path lay within 0.15 eV of this one, and could become the highest under strain.", "Another form lay within 0.15 eV of the lowest, and could fall below it under strain.", "This charge needn't be the stable one at a given Fermi level.", "Without strain, one such path runs only along one line, or any equivalent one, and the search found none as low that spreads further.", "In r²SCAN the correction for the charge's images gives +3 Å³ of the relaxation volume of the lowest form, which is less sure for that.", "In r²SCAN the correction for the charge's images gives +3 Å³ of the relaxation volume of the saddle, which is less sure for that.", "At a biaxial strain of +2% in r²SCAN, the saddle may have changed its form, as an atom moved 0.46 Å and its energy is 25 meV higher than the stresses account for."], "host_crystal": {"space_group": "Pca2_1", "a_b_c_Å": {"r²SCAN": [5.246, 5.03, 5.059], "HSE06": [5.245, 5.034, 5.061], "PBEsol": [5.228, 5.018, 5.042]}, "volume_per_atom_Å3": {"r²SCAN": 11.12, "HSE06": 11.14, "PBEsol": 11.02}, "bulk_modulus_GPa": {"r²SCAN": 223, "HSE06": 222, "PBEsol": 222}, "elastic_constants_in_r²SCAN_GPa": {"C11": 391, "C12": 149, "C13": 112, "C22": 419, "C23": 134, "C33": 411, "C44": 98, "C55": 94, "C66": 138}, "band_gap_eV": {"r²SCAN": 4.94, "HSE06": 6.09, "PBEsol": 4.34}, "gap_under_pressure_meV_per_GPa": {"r²SCAN": 11.1, "HSE06": 8.8, "PBEsol": 11.4}}, "lowest_form": {"charge": -4, "net_spin_μB": 0, "structure_in_r²SCAN": {"point_group_within_0.1_Å": "1", "in_words": "One Ti has 1 O at 1.74 Å and 5 O at 1.90 to 2.29 Å, and lies 0.30 Å from a site of Hf, which in the perfect crystal has 7 neighbours at a mean 2.15 Å. A site of Hf, which in the perfect crystal has 7 neighbours at a mean 2.15 Å, is empty, with 7 O at 2.15 to 2.54 Å from its middle. The host's other largest moves are O by 0.47 Å.", "nearest_atoms_Å": ["Ti 0.23 -1.25 -1.17", "O 0.69 -0.51 0.33", "O -0.73 0.13 -2.07", "O 1.87 -0.46 -2.05", "O -1.22 -2.40 -0.17", "O 1.37 -2.84 -0.08", "O -2.08 0.20 0.41", "O 1.29 2.27 2.48", "O 1.15 -2.79 -2.60", "O -1.53 2.72 2.52", "O -1.46 2.80 -0.20", "O 1.49 2.40 -0.21", "O -0.74 0.29 3.47"]}, "Bader_charges_and_volumes_in_r²SCAN": "Ti +2.29 e and 7.5 Å³; the perfect host's Hf +2.74 e and 9.8 Å³; the perfect host's O -1.37 e and 11.8 Å³", "elastic_dipole_eV": {"r²SCAN": [4.9, 13.0, 14.7, 1.9, 0.0, -0.5], "HSE06": [5.4, 14.0, 15.2, 2.3, 0.1, -0.4], "PBEsol": [5.0, 12.5, 14.5, 1.4, -0.4, -0.7]}, "relaxation_volume_Å3": {"r²SCAN": 7.7, "HSE06": 8.1, "PBEsol": 7.8}, "relaxation_volume_with_the_Fermi_level_at_the_conduction_band_Å3": {"r²SCAN": 0.6, "HSE06": 2.5, "PBEsol": 0.4}}, "saddle": {"charge": -4, "net_spin_μB": 0, "structure_in_r²SCAN": {"point_group_within_0.1_Å": "1", "in_words": "One Ti has 4 O at 1.92 to 2.00 Å and 3 O at 2.21 to 2.33 Å, and lies on a site of Hf, which in the perfect crystal has 7 neighbours at a mean 2.15 Å. One O has 1 Ti at 1.92 Å, 1 Hf at 1.94 Å and 1 Hf at 2.53 Å, and lies 0.84 Å from a site of O, which in the perfect crystal has 3 neighbours at a mean 2.10 Å. One Hf lies between the sites, with 4 O at 1.94 to 2.09 Å and 1 O at 2.38 Å. A site of Hf, which in the perfect crystal has 7 neighbours at a mean 2.15 Å, is empty, with 1 O at 2.00 Å, 2 O at 2.16 to 2.19 Å, 3 O at 2.35 to 2.48 Å and 1 O at 2.72 Å from its middle. A site of Hf, which in the perfect crystal has 7 neighbours at a mean 2.15 Å, is empty, with 6 O at 2.16 to 2.33 Å and 1 O at 2.58 Å from its middle. The host's other largest moves are O by 0.57 Å and O by 0.34 Å.", "nearest_atoms_Å": ["O -0.03 -0.35 0.83", "Hf 0.54 0.76 -0.67", "Ti -1.80 -1.08 0.84", "O -2.59 0.54 0.15", "O -0.93 -2.35 -0.36", "O -1.12 0.10 -2.26", "O -3.18 -1.97 1.98", "O 1.41 0.83 -2.49", "O 2.49 0.62 -0.10", "O -0.69 2.45 -0.59", "O 1.93 -1.99 -0.51", "O -0.64 -2.49 2.08", "O -1.46 -0.16 2.84", "O -0.72 2.65 2.06", "O 1.96 3.05 -0.63", "O 2.09 3.11 2.09", "O -3.45 -2.02 -0.52", "O -0.72 -2.53 -3.08", "O 2.20 -2.12 -3.15", "Hf 0.40 -0.94 3.25"]}, "Bader_charges_and_volumes_in_r²SCAN": "Ti +2.32 e and 7.2 Å³; O -1.25 e and 12.4 Å³; Hf +2.66 e and 11.3 Å³", "elastic_dipole_eV": {"r²SCAN": [0.1, 4.0, 10.9, -5.8, -7.4, 6.7], "HSE06": [1.2, 6.0, 12.3, -5.8, -7.3, 6.8], "PBEsol": [0.9, 3.6, 10.0, -5.8, -7.2, 5.9]}, "relaxation_volume_Å3": {"r²SCAN": 3.6, "HSE06": 4.6, "PBEsol": 3.6}, "relaxation_volume_with_the_Fermi_level_at_the_conduction_band_Å3": {"r²SCAN": -3.5, "HSE06": -1.0, "PBEsol": -3.7}}, "hop": {"largest_moves_between_its_ends": "Hf by (-0.4, -2.6, -2.5) Å", "barrier_eV": {"r²SCAN": 2.44, "HSE06": 2.54, "PBEsol": 2.26}, "migration_dipole_eV": {"r²SCAN": [-4.8, -9.0, -3.7, -5.8, -7.4, 6.7], "HSE06": [-4.1, -7.9, -2.8, -5.8, -7.3, 6.8], "PBEsol": [-4.0, -8.8, -4.4, -5.8, -7.2, 5.9]}, "migration_volume_Å3": {"r²SCAN": -4.0, "HSE06": -3.4, "PBEsol": -4.1}, "slopes_of_the_barrier": {"meV_per_%_of_biaxial_strain": {"(0 0 1)": {"r²SCAN": 115, "HSE06": 104, "PBEsol": 100}}, "meV_per_%_of_strain_under_uniaxial_stress": {"[1 0 0]": {"r²SCAN": 14, "HSE06": 13, "PBEsol": 3}}}, "classical_rates_with_an_assumed_prefactor_of_1e13_per_s": {"at_400_°C": {"log10_of_hops_per_s": {"r²SCAN": -5.3, "HSE06": -6.0, "PBEsol": -3.9}, "factor_at_1_GPa_of_pressure": {"r²SCAN": 1.5, "HSE06": 1.4, "PBEsol": 1.5}, "range_of_the_methods_in_decades": 2.1}}}, "agreement_of_the_methods": "Each of the defect's volumes and slopes has 3 methods. Of the 7 that aren't close to zero, they agree on every sign, and their range is a median 22% of the largest size. With r²SCAN in a supercell of 312 sites with its own shape and k-point, the migration volume is -4.6 Å³ against -4.0, which differs by 5% of the host's volume per atom. Its dipole's components change by up to 1.2 eV and its principal values by 1.1, of at most 13.9. The barrier there is 2.39 eV against 2.44, a change of 2%.", "series_in_r²SCAN": {"hydrostatic_pressure": {"volume_change_%": [-1.5, 0.0, 1.5], "pressure_GPa": [3.49, 0.0, -3.19], "lowest_form": {"mean_distance_from_Ti_to_its_2_nearest_O_Å": [1.819, 1.82, 1.822], "mean_distance_from_an_empty_site_of_Hf_to_its_neighbours_Å": [2.335, 2.355, 2.378]}, "saddle": {"mean_distance_from_Ti_to_its_4_nearest_O_Å": [1.95, 1.951, 1.956], "mean_distance_from_an_empty_site_of_Hf_to_its_neighbours_less_any_that_has_left_its_site_Å": [2.285, 2.301, 2.312]}, "barrier_eV": [2.347, 2.438, 2.507]}, "biaxial_strain_on_(0 0 1)": {"strain_%": [-2.0, -1.0, 0.0, 1.0, 2.0], "stress_GPa": [-10.48, -5.03, 0.0, 4.53, 8.4], "volume_change_per_unit_strain": 1.4, "lowest_form": {"mean_distance_from_Ti_to_its_2_nearest_O_Å": [1.816, 1.818, 1.82, 1.823, 1.825], "mean_distance_from_an_empty_site_of_Hf_to_its_neighbours_Å": [2.322, 2.337, 2.355, 2.376, 2.398]}, "saddle": {"mean_distance_from_Ti_to_its_4_nearest_O_Å": [1.939, 1.946, 1.951, 1.953, 1.949], "mean_distance_from_an_empty_site_of_Hf_to_its_neighbours_less_any_that_has_left_its_site_Å": [2.275, 2.287, 2.301, 2.321, 2.343]}, "barrier_eV": [2.151, 2.312, 2.438, 2.551, 2.733]}, "uniaxial_stress_along_[1 0 0]": {"strain_%": [-1.0, 0.0, 1.0], "stress_GPa": [-3.38, 0.0, 3.15], "volume_change_per_unit_strain": 0.52, "lowest_form": {"mean_distance_from_Ti_to_its_2_nearest_O_Å": [1.821, 1.82, 1.82], "mean_distance_from_an_empty_site_of_Hf_to_its_neighbours_Å": [2.348, 2.355, 2.363]}, "saddle": {"mean_distance_from_Ti_to_its_4_nearest_O_Å": [1.952, 1.951, 1.949], "mean_distance_from_an_empty_site_of_Hf_to_its_neighbours_less_any_that_has_left_its_site_Å": [2.295, 2.301, 2.308]}, "barrier_eV": [2.429, 2.438, 2.457]}}, "run_times": ["r²SCAN relaxation and search for lower states of the perfect supercell, in the DFT code (144 atoms): 171 s on 16 vCPUs (AMD EPYC).", "r²SCAN relaxation and search for lower states, in the DFT code (143 atoms): 227 s on 16 vCPUs (AMD EPYC).", "r²SCAN relaxations and searches for lower states under strain of the perfect supercell, in the DFT code, 3 runs (144 atoms): 252 to 462 s each on 16 vCPUs (AMD EPYC).", "r²SCAN relaxations and searches for lower states under strain, in the DFT code (143 atoms): 1,684 s on 16 vCPUs (AMD EPYC).", "r²SCAN saddle search and search for lower states, in the DFT code (143 atoms): 647 s on 16 vCPUs (AMD EPYC).", "r²SCAN saddle searches and searches for lower states under strain, in the DFT code (143 atoms): 3,592 s on 16 vCPUs (AMD EPYC).", "HSE06 relaxation and search for lower states of the perfect supercell, in the DFT code (144 atoms): 43 s on one H200.", "HSE06 relaxation and search for lower states, in the DFT code (143 atoms): 45 s on one H100.", "HSE06 saddle search and search for lower states, in the DFT code (143 atoms): 44 s on one H200.", "PBEsol relaxation and search for lower states of the perfect supercell, in the DFT code (144 atoms): 105 s on 8 vCPUs (AMD EPYC).", "PBEsol relaxation and search for lower states, in the DFT code (143 atoms): 182 s on 8 vCPUs (AMD EPYC).", "PBEsol saddle search and search for lower states, in the DFT code (143 atoms): 253 s on 8 vCPUs (AMD EPYC).", "r²SCAN relaxation and search for lower states of the perfect supercell, in the DFT code (312 atoms): 673 s on 32 vCPUs (AMD EPYC).", "r²SCAN relaxation and search for lower states, in the DFT code (311 atoms): 741 s on 32 vCPUs (AMD EPYC).", "r²SCAN saddle search and search for lower states, in the DFT code (311 atoms): 663 s on 32 vCPUs (Intel Xeon)."]}